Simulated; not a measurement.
{"formula": "Sr2PtAu", "space_group": "P4/mmm", "property": "orbital make-up of the electronic states", "method": {"name": "r²SCAN, with Löwdin's projections of the states", "program": "our DFT code", "known_error": "In our tests on 61 crystals, our DFT code and VASP agreed within 0.05 eV on a centre and 1 point on a share nine times in ten, but another choice of orbitals often changes a share by 10 to 60% of itself, and typically moves a centre by 0.1 eV, or by 0.3 for an early metal's d and 0.7 for a metal's p."}, "notes": ["Our DFT code projects the states on free atoms' orbitals, made orthogonal by Löwdin's method, and our own script averages over energy, so counts and shares are approximate.", "A shell's centre is the mean energy of the middle 80% of its filled states, over all its element's atoms, and its marks are the means around their 10% and 90% points. Its count includes its share of the bonds, so a formally empty shell has one too.", "Energies are from the Fermi level, and states are counted down to −12 eV. A shell may have gaps between its marks, so its centre is a mean and needn't be a level. Weight in a distant band can pull a mark far out, and the centre too.", "Densities of states are of both spins, and are converged to about 5%, except beside narrow peaks and in dips. Those at the Fermi level are averaged over about 0.1 eV, so beside a steep edge they take in its tail.", "The rest of the states lies in shells that aren't named, such as most elements' outer s, or in no orbital, as between the atoms. Most metals' empty p shells aren't projected on, so their neighbours' counts and shares take in part of that weight.", "The empty d shell of Sr is projected on for the shares, and not for the counts.", "The d shell of Sr is wide enough to take in part of the neighbours' states, so its weight at the Fermi level can be too high.", "These states are calculated without spin–orbit coupling, which would split Au 5d and Pt 5d."], "caution": "The crystal's structure or ground state is in some doubt; see the notes after the results.", "structure": {"cell": {"a": 3.73, "c": 7.489}, "sites": [["Sr", "2g", 0, 0, 0.2366], ["Pt", "1c", 0.5, 0.5, 0], ["Au", "1d", 0.5, 0.5, 0.5]], "relaxed_in": "r²SCAN", "starting_structure": "a calculated one from the Open Quantum Materials Database"}, "values": {"filled_shells": {"Pt 5d": {"electrons_per_atom": 9.6, "centre_eV": -2.65, "lower_mark_eV": -3.3, "upper_mark_eV": -2.0}, "Au 5d": {"electrons_per_atom": 9.9, "centre_eV": -4.66, "lower_mark_eV": -5.0, "upper_mark_eV": -4.1}}, "states_at_the_fermi_level_per_eV_per_atom": 0.46, "mean_states_per_eV_per_atom_in_ranges_from_the_fermi_level": {"−1.5 to 0 eV": 0.22, "−0.3 to 0 eV": 0.39, "0 to 0.3 eV": 0.5, "0 to 1.5 eV": 0.57}, "shares_at_the_fermi_level_percent": {"Sr 4d": 63, "Pt 5d": 5, "Au 5d": 2, "the rest": 30}, "states_at_the_fermi_level_per_eV_per_atom_of_its_element": {"Sr 4d": 0.58, "Pt 5d": 0.096, "Au 5d": 0.031}}, "ground_state": {"method": "r²SCAN", "program": "our DFT code", "energy_above_hull_meV_per_atom": 70, "magnetic_order": "none"}, "notes_on_the_results": {"notes": ["Within 1.5 eV of the Fermi level the density of states, per eV and atom and averaged over about 0.1 eV, is highest (0.72) at +0.80 eV. Within 1.5 eV of the Fermi level it is lowest (0.11) at −0.95 eV.", "The remaining notes are on the crystal's structure and ground state.", "The crystal lies 70 meV per atom above another structure of this formula, one from Alexandria in space group P2_1/m."]}, "run_times": {"this_property": ["Our DFT code, r²SCAN single point with density of states, 2 runs (4 atoms, 500 k-points, 2,916-point k-mesh for the density of states): 30 to 40 s each on 4 vCPUs (Intel Xeon).", "Of these, the runs added for the analysis of the shells (methods run: r²SCAN) used 2.0 vCPU-minutes.", "Of these, the runs added for the analysis of the Fermi level (methods run: r²SCAN) used 2.7 vCPU-minutes.", "A calculation may also rest on runs that weren't added for it."]}}